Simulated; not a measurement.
{"material": "amorphous SiO₂/largely crystalline HfO₂ with an oxide layer of 50% Ca and 50% Sm", "family": "dipole layers between amorphous silica and largely crystalline hafnia", "design": {"dopant": "Sm", "codopant": "Ca", "share": 50}, "added_cations_1e14_per_cm2": {"Ca": 3.63, "Sm": 3.63}, "method": "Learned potentials made this structure. NEP89 quenched the two films, and PET-MAD relaxed them, and then, with every mass set to 25 u, melted the middle of the stack at 5000 K, held it at 3200 K for 4.5 ps, cooled it to 1400 K in 9 ps and then to 100 K, and relaxed it. r²SCAN in our DFT code at 500 eV (PAW, Γ point, dipole correction) then relaxed it for up to 12 steps, towards 0.12 eV/Å. Atoms tagged 0 stayed where the potentials put them, and those tagged 2 moved as one body. The undoped stacks' and crystalline oxides' values were calculated beforehand in our DFT code, with the same PAW files. A threshold shift is the vacuum step of a blank, which is the same stack with a layer of HfO₂, less this stack's. The learned potential is poor for open 4f shells, so it melted Y in place of Sm, and only the DFT relaxation tells the two apart. There Sm is trivalent, with its 4f electrons held in the core, so their levels are left out of the gap.", "check_against_measurements": "This method missed its check: for six elements, differences between mean shifts were 0.32 V off, where 0.25 was allowed and predicting no change gives 0.44. That supports a large change's direction, and not its size. The other quantities are unchecked. No measured shift was compared for Ca. No measured shift was compared for Sm.", "limits": "There is no silicon channel, gate metal or fixed charge, and the layer was put at the interface by hand. The potentials have no explicit long-range electrostatics. PET-MAD's energies favour large dipoles more than r²SCAN's do, so it probably exaggerates differences between layers. The slab's free faces can set its gap. The melt's height is fixed by an assumed volume for each oxide, which the added thickness mostly repeats.", "note": "This is one small glass. Its step scatters from glass to glass by 0.6 to 1.2 V, depending on the layer, so only the mean of many is a prediction. A state's shares are as our DFT code divides it among the atoms, and another division would give other shares.", "caution": "Some of these results are doubtful; see the notes after them.", "zero_of_the_shifts": "The blank only adds HfO₂ to HfO₂, which should shift nothing, yet its vacuum step lies 0.26 ± 0.05 V from that of the stack with no layer, for an unknown cause. So the zero of these shifts is unsure by about that much, and those from the blank were mostly more negative than the measured ones.", "threshold_shift_of_all_cells_V": {"mean": -0.645, "standard_error": 0.078, "cells": 128, "mean_from_the_stack_with_no_layer": -0.38}, "r2SCAN": {"vacuum_step_hafnia_less_silica_eV": 0.053, "slab_gap_eV": 3.798, "highest_filled_state_shares": {"Si": 0.0, "O": 0.93, "Hf": 0.04, "Ca": 0.01, "Sm": 0.02}, "lowest_empty_state_shares": {"Si": 0.22, "O": 0.69, "Hf": 0.0, "Ca": 0.07, "Sm": 0.02}, "threshold_shift_V": -2.136, "largest_force_left_eV_per_angstrom": 0.189, "dopants": {"Ca": {"effective_coordination_number": 4.78, "oxygen_bond_angstrom": 2.343, "share_of_its_oxygens_on_Si": 0.71, "share_of_its_oxygens_on_Hf": 0.29}, "Sm": {"effective_coordination_number": 5.72, "oxygen_bond_angstrom": 2.343, "share_of_its_oxygens_on_Si": 0.55, "share_of_its_oxygens_on_Hf": 0.5}}, "Si_O_Si_bridges": 41, "oxygens_on_one_Si": 14, "O_O_bonds": 0}, "structure_from_the_learned_potentials": {"cell_angstrom": [10.5, 10.5, 29.0], "elements": "Si Si Si O O Si O Si O O O O O Si O Si O Si O O O Si O O Si O O O O O Si Si Si O Si Si O Si O O O O Si O Si O O O O O Si Si O O O Si Si O O O Si O O Si O O O O O O O O Hf O O O Hf O O O O O O O O O O O Hf Hf O O O O Hf O Hf Hf Hf Hf Hf O O O O Hf O Hf O Hf Hf O O O O Hf O O Hf O Hf Hf Hf O O Hf Hf O Hf Hf O O O O Hf O O O O O O O O O O Ca Sm O O Sm Ca O O Sm Ca Sm Ca O O O O O", "tags": "100000100111101010100010000011111100110000011010001111111110111101101000122212212212222111111221112121211212122211211122211221112212212111221221111111111111111111", "positions_angstrom": [[3.394, 5.991, 11.57], [4.351, 6.326, 8.831], [2.448, 8.462, 7.982], [2.838, 4.144, 6.142], [7.627, 9.33, 5.284], [5.653, 1.527, 7.732], [5.037, 0.905, 9.171], [7.677, 0.293, 5.979], [6.146, 0.677, 6.412], [1.243, 1.9, 12.416], [8.126, 5.523, 13.627], [4.495, 6.443, 10.46], [4.303, 5.165, 12.612], [7.079, 5.138, 6.085], [4.242, 9.529, 10.92], [1.261, 4.443, 6.392], [2.427, 5.31, 10.383], [0.442, 7.311, 6.333], [7.235, 8.14, 13.081], [1.574, 8.473, 6.599], [0.241, 3.421, 5.591], [9.214, 2.897, 5.907], [1.768, 4.423, 12.946], [8.537, 1.519, 5.248], [8.112, 7.9, 5.914], [5.745, 7.101, 8.673], [7.882, 7.853, 7.535], [10.353, 6.924, 7.784], [0.508, 3.641, 10.59], [9.772, 3.421, 12.945], [0.006, 7.556, 9.253], [9.283, 10.14, 10.38], [8.194, 3.979, 13.159], [0.111, 6.179, 10.096], [7.291, 6.694, 8.524], [4.309, 4.074, 6.821], [3.093, 7.482, 12.287], [7.681, 9.646, 12.836], [3.362, 9.729, 8.33], [4.557, 2.524, 7.133], [8.149, 4.062, 5.523], [8.451, 0.153, 7.397], [8.473, 1.536, 8.265], [9.498, 8.772, 9.587], [3.767, 10.487, 9.689], [7.405, 5.312, 7.676], [1.464, 8.327, 9.276], [3.285, 7.091, 7.896], [7.002, 2.208, 8.335], [9.685, 7.836, 5.48], [3.51, 9.058, 12.341], [0.741, 3.463, 12.208], [7.905, 6.577, 9.968], [2.41, 4.186, 16.138], [7.941, 10.0, 11.259], [1.442, 2.956, 16.628], [5.119, 0.605, 13.89], [9.012, 1.093, 9.691], [4.411, 9.627, 13.574], [4.376, 4.826, 8.255], [1.527, 0.567, 11.562], [7.293, 3.82, 11.826], [4.522, 1.911, 13.124], [1.006, 4.875, 9.653], [0.984, 4.418, 8.012], [2.522, 0.856, 10.287], [6.579, 0.348, 13.112], [9.368, 2.627, 7.505], [2.16, 9.929, 12.502], [7.318, 6.586, 5.35], [1.026, 5.926, 5.754], [5.529, 4.662, 5.895], [1.332, 9.715, 19.562], [3.763, 6.32, 21.929], [6.25, 1.074, 23.688], [3.763, 9.82, 21.931], [6.508, 2.851, 19.684], [6.292, 6.321, 21.732], [1.045, 6.316, 21.753], [5.19, 4.513, 20.132], [6.249, 4.572, 23.686], [3.45, 1.067, 23.749], [5.114, 1.115, 20.134], [8.69, 8.068, 23.752], [1.004, 4.567, 23.709], [6.25, 8.077, 23.682], [9.019, 2.814, 21.937], [7.88, 6.36, 18.166], [6.57, 9.757, 19.684], [4.035, 8.097, 18.11], [5.132, 8.018, 19.905], [10.479, 4.487, 20.051], [8.481, 1.1, 16.303], [6.292, 9.827, 21.728], [2.302, 6.318, 23.332], [5.325, 10.035, 18.112], [1.388, 6.27, 19.468], [9.049, 4.64, 18.248], [10.137, 1.065, 22.232], [9.018, 0.908, 18.331], [7.543, 9.819, 23.316], [2.863, 6.414, 17.843], [1.046, 9.819, 21.751], [0.214, 3.221, 17.727], [2.427, 1.038, 19.908], [2.301, 2.816, 23.332], [5.182, 2.737, 18.042], [10.134, 4.565, 22.234], [8.121, 4.546, 16.438], [7.542, 6.318, 23.319], [2.301, 9.818, 23.333], [9.019, 9.816, 21.935], [10.402, 8.06, 20.051], [2.408, 8.008, 19.74], [6.294, 2.817, 21.729], [1.266, 2.807, 19.64], [7.629, 0.998, 19.867], [8.01, 2.752, 18.219], [7.542, 2.815, 23.318], [3.45, 8.068, 23.748], [4.881, 4.57, 22.213], [3.879, 4.598, 17.726], [6.512, 6.225, 19.694], [1.047, 2.812, 21.75], [3.765, 2.819, 21.933], [9.116, 8.029, 18.355], [3.91, 0.978, 18.504], [5.206, 7.951, 16.477], [4.88, 8.072, 22.21], [4.882, 1.07, 22.212], [7.691, 8.041, 19.908], [1.006, 8.069, 23.709], [8.688, 4.565, 23.75], [10.428, 6.317, 18.069], [10.135, 8.068, 22.234], [7.725, 4.558, 19.856], [10.358, 1.237, 19.924], [10.424, 9.79, 18.1], [1.006, 1.069, 23.709], [8.692, 1.064, 23.751], [7.912, 9.732, 18.117], [9.02, 6.317, 21.94], [3.449, 4.569, 23.747], [2.819, 9.786, 18.016], [0.936, 2.09, 15.4], [6.721, 9.622, 16.218], [6.809, 2.78, 16.239], [5.374, 5.915, 18.031], [5.088, 4.396, 15.793], [3.603, 3.822, 14.154], [9.141, 7.474, 14.241], [8.336, 7.874, 16.187], [9.013, 9.941, 13.717], [6.672, 6.254, 16.232], [6.711, 6.195, 11.739], [9.567, 1.463, 14.521], [6.28, 1.964, 11.391], [5.429, 0.915, 15.427], [7.764, 2.803, 14.209], [2.492, 4.423, 19.324], [2.492, 2.278, 17.707], [0.109, 10.427, 11.208]]}, "structure_after_r2SCAN": {"cell_angstrom": [10.5, 10.5, 29.0], "elements": "Si Si Si O O Si O Si O O O O O Si O Si O Si O O O Si O O Si O O O O O Si Si Si O Si Si O Si O O O O Si O Si O O O O O Si Si O O O Si Si O O O Si O O Si O O O O O O O O Hf O O O Hf O O O O O O O O O O O Hf Hf O O O O Hf O Hf Hf Hf Hf Hf O O O O Hf O Hf O Hf Hf O O O O Hf O O Hf O Hf Hf Hf O O Hf Hf O Hf Hf O O O O Hf O O O O O O O O O O Ca Sm O O Sm Ca O O Sm Ca Sm Ca O O O O O", "tags": "100000100111101010100010000011111100110000011010001111111110111101101000122212212212222111111221112121211212122211211122211221112212212111221221111111111111111111", "positions_angstrom": [[3.281, 5.739, 11.504], [4.351, 6.326, 8.831], [2.448, 8.462, 7.982], [2.838, 4.144, 6.142], [7.627, 9.33, 5.284], [5.653, 1.527, 7.732], [5.044, 0.854, 9.167], [7.677, 0.293, 5.979], [6.146, 0.677, 6.412], [1.544, 1.982, 12.312], [7.869, 4.918, 13.557], [4.434, 6.297, 10.455], [4.161, 4.866, 12.518], [7.079, 5.138, 6.085], [4.148, 9.365, 10.846], [1.261, 4.443, 6.392], [2.408, 5.034, 10.294], [0.442, 7.311, 6.333], [7.192, 7.528, 12.727], [1.574, 8.473, 6.599], [0.241, 3.421, 5.591], [9.214, 2.897, 5.907], [1.498, 4.469, 12.877], [8.537, 1.519, 5.248], [8.112, 7.9, 5.914], [5.745, 7.101, 8.673], [7.882, 7.853, 7.535], [10.353, 6.924, 7.784], [0.33, 3.567, 10.525], [9.699, 3.023, 12.826], [0.022, 7.529, 9.277], [9.25, 10.151, 10.479], [8.077, 3.445, 12.929], [0.159, 6.151, 10.104], [7.291, 6.694, 8.524], [4.309, 4.074, 6.821], [2.76, 7.225, 12.052], [7.633, 9.038, 12.696], [3.362, 9.729, 8.33], [4.557, 2.524, 7.133], [8.149, 4.062, 5.523], [8.451, 0.153, 7.397], [8.473, 1.536, 8.265], [9.584, 8.763, 9.757], [3.768, 10.446, 9.687], [7.405, 5.312, 7.676], [1.469, 8.317, 9.27], [3.285, 7.091, 7.896], [7.002, 2.208, 8.335], [9.685, 7.836, 5.48], [3.298, 8.752, 12.156], [0.634, 3.376, 12.133], [7.937, 6.523, 9.942], [2.34, 3.306, 16.01], [7.853, 9.936, 11.291], [1.406, 2.025, 16.367], [4.954, -0.107, 13.88], [8.956, 1.036, 9.692], [4.192, 9.002, 13.467], [4.376, 4.826, 8.255], [1.536, 0.562, 11.536], [7.278, 3.428, 11.523], [4.512, 1.232, 13.065], [0.943, 4.783, 9.635], [0.984, 4.418, 8.012], [2.479, 0.785, 10.221], [6.509, -0.449, 13.346], [9.368, 2.627, 7.505], [2.049, 9.772, 12.335], [7.318, 6.586, 5.35], [1.026, 5.926, 5.754], [5.529, 4.662, 5.895], [1.284, 8.73, 19.242], [3.674, 5.321, 21.597], [6.162, 0.074, 23.356], [3.674, 8.82, 21.599], [6.437, 1.865, 19.371], [6.204, 5.321, 21.4], [0.957, 5.317, 21.421], [5.065, 3.551, 19.732], [6.161, 3.572, 23.354], [3.362, 0.067, 23.417], [5.055, 0.12, 19.791], [8.601, 7.068, 23.42], [0.916, 3.567, 23.377], [6.161, 7.077, 23.35], [8.931, 1.814, 21.605], [7.842, 5.394, 17.809], [6.513, 8.788, 19.372], [4.005, 7.114, 17.795], [5.082, 7.054, 19.609], [10.379, 3.479, 19.72], [8.396, 0.196, 15.954], [6.203, 8.828, 21.396], [2.213, 5.318, 23.0], [5.268, 9.029, 17.809], [1.309, 5.317, 19.181], [9.003, 3.675, 17.949], [10.049, 0.065, 21.9], [8.951, -0.052, 18.017], [7.454, 8.819, 22.984], [2.798, 5.459, 17.605], [0.958, 8.819, 21.419], [0.125, 2.205, 17.412], [2.384, 0.039, 19.593], [2.213, 1.816, 23.0], [5.091, 1.795, 17.756], [10.046, 3.565, 21.902], [8.176, 3.552, 16.08], [7.454, 5.318, 22.987], [2.213, 8.818, 23.001], [8.93, 8.816, 21.603], [10.347, 7.065, 19.709], [2.355, 7.043, 19.467], [6.206, 1.817, 21.397], [1.198, 1.794, 19.334], [7.583, 0.028, 19.559], [7.924, 1.789, 17.917], [7.454, 1.815, 22.986], [3.361, 7.068, 23.416], [4.792, 3.57, 21.881], [3.874, 3.69, 17.61], [6.482, 5.295, 19.366], [0.958, 1.812, 21.418], [3.677, 1.819, 21.601], [9.07, 7.073, 18.002], [3.849, -0.023, 18.15], [5.118, 7.052, 16.1], [4.791, 7.072, 21.878], [4.794, 0.07, 21.88], [7.65, 7.072, 19.566], [0.917, 7.069, 23.377], [8.6, 3.565, 23.418], [10.378, 5.335, 17.754], [10.047, 7.068, 21.902], [7.629, 3.598, 19.53], [10.293, 0.237, 19.596], [10.366, 8.82, 17.769], [0.918, 0.07, 23.377], [8.604, 0.064, 23.419], [7.85, 8.785, 17.788], [8.931, 5.317, 21.608], [3.36, 3.569, 23.415], [2.755, 8.784, 17.692], [0.971, 1.287, 15.027], [6.611, 8.741, 15.925], [6.665, 1.887, 15.948], [5.312, 5.091, 17.732], [5.001, 3.554, 15.52], [3.391, 3.249, 13.954], [9.191, 6.807, 13.932], [8.34, 7.033, 15.862], [9.06, 9.141, 13.448], [6.668, 5.366, 15.799], [6.611, 5.702, 11.541], [9.514, 0.756, 14.2], [6.388, 1.417, 11.648], [5.1, 0.084, 15.446], [7.571, 2.079, 13.688], [2.395, 3.434, 19.058], [2.378, 1.23, 17.402], [-0.042, 10.691, 11.41]]}, "notes_on_the_results": {"known_limit": "Where our DFT code holds a lanthanide's 4f shell in the core, it uses pslibrary's PAW files with an added f projector. That projector was set by agreement with VASP, so a repeat in VASP isn't wholly independent. "}, "run_times": ["melt and quench of 2 cells with the learned potential PET-MAD, 64 runs (162 atoms): 2,143 to 5,808 s each on 4 vCPUs (AMD EPYC, Intel Xeon).", "r²SCAN relaxation in our DFT code, 128 runs (162 atoms): 126 to 911 s each on 16 vCPUs (AMD EPYC, Intel Xeon).", "HSE06 single point in our DFT code, 4 runs (162 atoms): 661 to 1,191 s each on 16 vCPUs (AMD EPYC, Intel Xeon)."]}